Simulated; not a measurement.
{"material": "amorphous SiO₂/largely crystalline HfO₂ with an oxide layer of 75% Li and 25% Ca", "family": "dipole layers between amorphous silica and largely crystalline hafnia", "design": {"dopant": "Li", "codopant": "Ca", "share": 25}, "added_cations_1e14_per_cm2": {"Ca": 1.81, "Li": 5.44}, "method": "Learned potentials made this structure. NEP89 quenched the two films, and PET-MAD relaxed them, and then, with every mass set to 25 u, melted the middle of the stack at 5000 K, held it at 3200 K for 4.5 ps, cooled it to 1400 K in 9 ps and then to 100 K, and relaxed it. r²SCAN at 500 eV (PAW, Γ point, dipole correction) then relaxed it for up to 12 steps, towards 0.12 eV/Å. Atoms tagged 0 stayed where the potentials put them, and those tagged 2 moved as one body. The undoped stacks' and crystalline oxides' values were calculated beforehand in the DFT code, with the same PAW files. A threshold shift is the vacuum step of a blank, which is the same stack with a layer of HfO₂, less this stack's.", "check_against_measurements": "This method missed its check: for six elements, differences between mean shifts were 0.32 V off, where 0.25 was allowed and predicting no change gives 0.44. That supports a large change's direction, and not its size. The other quantities are unchecked. No measured shift was compared for Ca. No measured shift was compared for Li.", "limits": "There is no silicon channel, gate metal or fixed charge, and the layer was put at the interface by hand. The potentials have no explicit long-range electrostatics. PET-MAD's energies favour large dipoles more than r²SCAN's do, so it probably exaggerates differences between layers. The slab's free faces can set its gap. The melt's height is fixed by an assumed volume for each oxide, which the added thickness mostly repeats.", "note": "This is one small glass. Its step scatters from glass to glass by 0.6 to 1.2 V, depending on the layer, so only the mean of many is a prediction. A state's shares are as the DFT code divides it among the atoms, and another division would give other shares.", "zero_of_the_shifts": "The blank only adds HfO₂ to HfO₂, which should shift nothing, yet its vacuum step lies 0.26 ± 0.05 V from that of the stack with no layer, for an unknown cause. So the zero of these shifts is unsure by about that much, and those from the blank were mostly more negative than the measured ones.", "threshold_shift_of_all_cells_V": {"mean": -0.872, "standard_error": 0.086, "cells": 127, "mean_from_the_stack_with_no_layer": -0.613}, "r2SCAN": {"vacuum_step_hafnia_less_silica_eV": -0.95, "slab_gap_eV": 3.901, "highest_filled_state_shares": {"O": 0.93, "Si": 0.05, "Hf": 0.0, "Li": 0.02, "Ca": 0.0}, "lowest_empty_state_shares": {"O": 0.4, "Si": 0.0, "Hf": 0.6, "Li": 0.0, "Ca": 0.0}, "threshold_shift_V": -0.658, "largest_force_left_eV_per_angstrom": 0.722, "dopants": {"Ca": {"effective_coordination_number": 4.34, "oxygen_bond_angstrom": 2.311, "share_of_its_oxygens_on_Si": 1.0, "share_of_its_oxygens_on_Hf": 0.12}, "Li": {"effective_coordination_number": 2.9, "oxygen_bond_angstrom": 1.988, "share_of_its_oxygens_on_Si": 0.72, "share_of_its_oxygens_on_Hf": 0.28}}, "Si_O_Si_bridges": 42, "oxygens_on_one_Si": 12, "O_O_bonds": 0}, "structure_from_the_learned_potentials": {"cell_angstrom": [10.5, 10.5, 28.0], "elements": "O O O Si O Si O Si O O O Si Si O Si O Si O O Si O O O Si Si O O O Si Si O Si O Si O Si O Si O Si O O Si O Si O O O O Si O O O O O O O O O O Si O Si O Si O O O O O Si O Hf Hf O Hf O O O O O O Hf O Hf Hf O Hf O Hf O O O O O Hf Hf Hf O O Hf O Hf O O O O Hf Hf O O O Hf O O O Hf O O Hf O O O Hf O O O O O O Hf O Hf O O O Hf O O Hf O O Hf O Li O O Li Li Ca Ca Li O Li Li O O", "tags": "1110100110100011111010010000001110010101011001001011010100111100100011102221121221221211112211121112121211212121221211222122212121112122121212211111111111111", "positions_angstrom": [[2.29, 5.426, 9.808], [4.696, 1.8, 12.271], [4.415, 0.64, 9.942], [3.048, 6.274, 8.612], [6.136, 6.095, 10.181], [3.704, 4.766, 6.146], [3.866, 1.414, 7.657], [4.02, 0.483, 11.518], [5.713, 8.61, 10.041], [5.513, 8.206, 5.532], [6.963, 8.339, 13.23], [8.765, 9.824, 6.465], [5.03, 0.634, 8.474], [2.208, 0.648, 5.708], [4.076, 8.301, 10.408], [4.508, 9.541, 11.939], [6.554, 7.415, 9.315], [9.313, 8.02, 12.047], [8.583, 1.597, 9.951], [8.962, 6.721, 6.656], [8.764, 9.836, 14.23], [8.94, 5.704, 7.935], [10.147, 10.12, 5.62], [0.702, 5.062, 10.211], [7.987, 1.631, 8.451], [7.657, 6.452, 5.685], [0.04, 3.918, 9.093], [5.44, 9.821, 7.582], [5.764, 9.775, 5.975], [8.961, 4.293, 8.732], [3.758, 7.113, 11.426], [9.55, 7.82, 10.438], [1.336, 0.878, 9.603], [3.611, 1.467, 6.057], [2.461, 5.691, 5.544], [2.615, 9.674, 15.037], [8.666, 0.412, 7.654], [8.931, 1.386, 11.522], [1.766, 6.825, 7.79], [1.313, 9.767, 9.328], [6.324, 6.992, 7.729], [7.952, 4.298, 9.997], [4.131, 3.264, 11.684], [6.371, 1.542, 8.524], [6.106, 6.777, 6.124], [8.35, 10.386, 11.804], [8.414, 3.063, 7.802], [5.112, 5.533, 5.721], [2.666, 9.136, 9.958], [1.471, 6.856, 6.181], [8.112, 7.783, 9.665], [10.498, 9.046, 9.938], [4.819, 0.511, 5.38], [3.882, 4.444, 12.683], [8.879, 8.308, 7.061], [5.21, 3.674, 10.456], [3.632, 4.993, 7.767], [3.628, 3.132, 5.734], [0.765, 4.6, 11.713], [0.095, 1.739, 11.675], [8.341, 9.095, 12.82], [3.369, 8.327, 14.365], [1.202, 9.896, 6.127], [1.726, 8.403, 5.647], [6.562, 4.644, 10.756], [1.096, 9.805, 7.731], [4.09, 7.516, 8.81], [7.354, 10.024, 5.648], [10.33, 6.44, 10.11], [2.727, 2.807, 10.801], [1.57, 1.596, 11.022], [10.402, 6.494, 5.914], [4.179, 9.388, 22.186], [9.436, 9.383, 22.198], [5.326, 0.634, 22.62], [5.916, 9.317, 17.906], [9.46, 3.682, 18.777], [0.4, 2.382, 20.801], [10.276, 5.313, 17.004], [5.652, 5.886, 20.801], [5.322, 4.137, 22.615], [3.687, 0.342, 14.96], [4.175, 5.884, 22.185], [8.182, 2.383, 20.615], [3.349, 2.421, 18.326], [1.517, 0.634, 21.083], [4.339, 4.375, 18.517], [0.562, 7.251, 17.121], [1.111, 10.222, 14.821], [8.542, 5.492, 18.431], [0.403, 9.384, 20.803], [8.177, 5.886, 20.614], [4.329, 7.605, 18.105], [6.959, 4.055, 18.939], [2.362, 6.232, 16.754], [1.512, 7.633, 21.079], [3.165, 5.94, 18.585], [9.911, 10.037, 15.807], [5.638, 8.649, 16.045], [2.886, 0.639, 22.559], [8.062, 2.247, 18.239], [0.079, 7.629, 22.613], [4.06, 7.324, 16.002], [5.322, 7.635, 22.617], [7.125, 0.476, 18.89], [4.733, 2.525, 16.932], [8.14, 0.635, 22.577], [2.534, 9.551, 18.482], [4.176, 2.384, 22.188], [1.77, 4.108, 18.877], [2.925, 5.881, 20.596], [1.847, 0.811, 18.974], [1.513, 4.132, 21.081], [2.931, 9.395, 20.598], [0.172, 9.444, 17.774], [5.657, 9.387, 20.806], [5.868, 4.284, 17.051], [7.33, 5.798, 16.984], [2.882, 4.136, 22.554], [9.434, 2.38, 22.198], [0.397, 5.882, 20.798], [9.568, 7.254, 18.586], [8.137, 7.635, 22.571], [6.767, 4.135, 21.097], [0.079, 4.131, 22.616], [7.311, 2.958, 16.6], [2.929, 2.382, 20.597], [8.002, 9.505, 16.975], [2.883, 7.636, 22.549], [10.035, 8.022, 15.683], [8.865, 9.104, 18.696], [2.098, 2.539, 16.796], [9.431, 5.881, 22.197], [2.446, 0.596, 11.942], [8.136, 4.134, 22.571], [8.186, 9.392, 20.615], [0.424, 3.426, 17.425], [0.083, 0.632, 22.618], [4.287, 10.499, 18.25], [6.771, 0.636, 21.1], [7.005, 7.988, 18.97], [5.656, 2.385, 20.807], [6.766, 7.636, 21.098], [2.466, 8.9, 16.548], [3.553, 3.463, 9.093], [1.75, 7.601, 18.966], [8.414, 2.453, 12.564], [7.724, 7.953, 15.618], [7.198, 3.397, 13.359], [5.468, 9.877, 13.992], [5.397, 6.516, 12.739], [10.038, 3.509, 12.473], [9.728, 1.683, 17.111], [2.588, 5.642, 11.927], [3.527, 2.07, 15.514], [4.947, 5.601, 15.711], [6.731, 4.785, 12.327]]}, "structure_after_r2SCAN": {"cell_angstrom": [10.5, 10.5, 28.0], "elements": "O O O Si O Si O Si O O O Si Si O Si O Si O O Si O O O Si Si O O O Si Si O Si O Si O Si O Si O Si O O Si O Si O O O O Si O O O O O O O O O O Si O Si O Si O O O O O Si O Hf Hf O Hf O O O O O O Hf O Hf Hf O Hf O Hf O O O O O Hf Hf Hf O O Hf O Hf O O O O Hf Hf O O O Hf O O O Hf O O Hf O O O Hf O O O O O O Hf O Hf O O O Hf O O Hf O O Hf O Li O O Li Li Ca Ca Li O Li Li O O", "tags": "1110100110100011111010010000001110010101011001001011010100111100100011102221121221221211112211121112121211212121221211222122212121112122121212211111111111111", "positions_angstrom": [[2.306, 5.545, 9.868], [4.826, 2.466, 12.164], [4.6, 0.719, 10.055], [3.048, 6.274, 8.612], [6.24, 6.36, 10.254], [3.704, 4.766, 6.146], [3.866, 1.414, 7.657], [4.46, 0.903, 11.732], [5.704, 8.797, 9.939], [5.513, 8.206, 5.532], [7.204, 8.32, 13.145], [8.765, 9.824, 6.465], [5.03, 0.634, 8.474], [2.208, 0.648, 5.708], [4.066, 8.433, 10.169], [5.366, 10.528, 12.656], [6.61, 7.59, 9.266], [9.459, 7.813, 11.88], [8.629, 1.501, 9.957], [8.962, 6.721, 6.656], [9.345, 9.139, 14.255], [8.94, 5.704, 7.935], [10.147, 10.12, 5.62], [0.701, 5.098, 10.175], [7.987, 1.631, 8.451], [7.657, 6.452, 5.685], [0.04, 3.918, 9.093], [5.44, 9.821, 7.582], [5.764, 9.775, 5.975], [8.961, 4.293, 8.732], [3.746, 7.72, 11.511], [9.636, 7.842, 10.274], [1.407, 0.971, 9.649], [3.611, 1.467, 6.057], [2.461, 5.691, 5.544], [3.312, 8.207, 15.114], [8.666, 0.412, 7.654], [9.082, 1.358, 11.528], [1.766, 6.825, 7.79], [1.349, 9.893, 9.295], [6.324, 6.992, 7.729], [7.904, 4.362, 9.951], [4.041, 3.726, 11.48], [6.371, 1.542, 8.524], [6.106, 6.777, 6.124], [8.772, 10.328, 12.003], [8.414, 3.063, 7.802], [5.112, 5.533, 5.721], [2.799, 9.359, 9.707], [1.471, 6.856, 6.181], [8.172, 7.983, 9.558], [10.612, 9.1, 9.961], [4.819, 0.511, 5.38], [3.77, 4.934, 12.426], [8.879, 8.308, 7.061], [5.088, 4.052, 10.188], [3.632, 4.993, 7.767], [3.628, 3.132, 5.734], [0.633, 4.735, 11.694], [0.249, 1.763, 11.73], [8.668, 8.887, 12.78], [3.75, 6.809, 14.314], [1.202, 9.896, 6.127], [1.726, 8.403, 5.647], [6.52, 4.819, 10.662], [1.096, 9.805, 7.731], [4.09, 7.516, 8.81], [7.354, 10.024, 5.648], [10.376, 6.477, 9.868], [2.706, 2.999, 10.716], [1.753, 1.659, 11.071], [10.402, 6.494, 5.914], [5.012, 8.021, 22.256], [10.269, 8.016, 22.268], [6.159, -0.732, 22.69], [6.613, 7.126, 17.546], [10.144, 2.608, 18.873], [1.233, 1.016, 20.871], [10.726, 4.186, 16.972], [6.485, 4.52, 20.871], [6.155, 2.771, 22.685], [4.42, -1.16, 15.244], [5.008, 4.518, 22.255], [9.015, 1.016, 20.685], [3.875, 1.187, 18.352], [2.35, -0.732, 21.153], [4.997, 2.995, 18.527], [1.178, 6.047, 17.132], [1.846, 8.832, 14.8], [9.104, 4.378, 18.465], [1.236, 8.018, 20.872], [9.01, 4.52, 20.684], [5.11, 5.751, 17.857], [7.655, 2.719, 19.003], [2.84, 4.737, 16.78], [2.345, 6.267, 21.149], [3.717, 4.479, 18.603], [10.633, 8.679, 15.71], [6.227, 6.655, 15.671], [3.719, -0.727, 22.628], [8.817, 1.023, 18.38], [0.912, 6.263, 22.683], [4.546, 5.518, 15.746], [6.155, 6.269, 22.686], [8.266, -0.826, 19.005], [5.245, 0.993, 17.012], [8.973, -0.731, 22.646], [3.515, 8.117, 18.516], [5.01, 1.018, 22.258], [2.422, 2.808, 18.967], [3.758, 4.515, 20.666], [2.842, -0.605, 18.947], [2.346, 2.766, 21.15], [3.764, 8.029, 20.668], [0.68, 8.231, 17.684], [6.49, 8.021, 20.876], [6.484, 2.817, 17.083], [7.786, 4.474, 17.048], [3.715, 2.77, 22.624], [10.267, 1.014, 22.267], [1.23, 4.515, 20.867], [10.296, 6.053, 18.627], [8.97, 6.269, 22.641], [7.6, 2.769, 21.167], [0.912, 2.765, 22.685], [7.835, 1.426, 16.696], [3.762, 1.016, 20.667], [8.473, 7.883, 16.873], [3.716, 6.27, 22.618], [10.696, 6.725, 15.559], [9.423, 7.929, 18.655], [2.637, 1.354, 16.839], [10.264, 4.514, 22.266], [2.814, 0.799, 11.973], [8.969, 2.768, 22.641], [9.019, 8.026, 20.685], [0.995, 2.356, 17.429], [0.916, -0.735, 22.688], [5.367, 8.536, 18.161], [7.604, -0.73, 21.17], [7.802, 6.4, 19.049], [6.489, 1.018, 20.877], [7.6, 6.269, 21.168], [3.092, 7.395, 16.608], [3.71, 3.291, 8.918], [2.541, 6.274, 18.992], [8.396, 2.416, 12.481], [8.293, 6.482, 15.313], [6.709, 3.058, 12.8], [6.487, 9.958, 14.488], [5.46, 6.802, 12.605], [9.915, 3.609, 12.433], [10.428, 0.625, 17.211], [2.462, 6.141, 12.027], [3.894, 0.636, 15.623], [5.41, 3.782, 15.628], [6.614, 4.811, 12.236]]}, "run_times": ["melt and quench of 2 cells with the learned potential PET-MAD, 64 runs (157 atoms): 1,968 to 5,883 s each on 4 vCPUs (AMD EPYC, Intel Xeon).", "r²SCAN relaxation, 127 runs (157 atoms): 94 to 970 s each on 16 vCPUs (AMD EPYC, Intel Xeon).", "HSE06 single point, 4 runs (157 atoms): 369 to 795 s each on 16 vCPUs (AMD EPYC, Intel Xeon)."]}